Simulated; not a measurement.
{"material": "amorphous Sm₀.₆Al₀.₄O₁.₅ on 4H-SiC", "family": "amorphous insulators on GaN and silicon carbide", "design": {"channel": "4H-SiC", "host": "Sm", "guest": "Al", "share": 0.4, "nitrogen": 0}, "what": "one periodic stack of amorphous Sm₀.₆Al₀.₄O₁.₅ and 4H-SiC(0001), with two interfaces", "formula": "Al16Sm24C120H24O72Si120", "method": "Quenched from the melt with the learned potential PET-MAD, and partly relaxed in r²SCAN (our DFT code) with the channel's inner planes held. The barriers use this stack's line-up, HSE06 edges for the channel, and dielectric-dependent PBE0 edges for the vibrating glass. The channel is two mirrored halves, whose backs are capped with hydrogen and face each other across a gap.", "check_against_measurements": {"summary": "Barriers for holes were compared with 18 photoemission values from three groups, mostly of simple oxides on GaN. A change of insulator within one group's values was 0.63 eV off, against 1.03 eV for predicting no change, but among the metal oxides alone it was hardly better than predicting no change. Barriers for electrons failed the same check (1.6 eV off, no better than no change), and oxynitrides, the interface's own dipole and the other properties are unchecked.", "properties": {"barrier for holes": {"bar": "missed, with an error in a change of 0.63 eV, where 0.5 was allowed and predicting no change gives 1.03", "least_change_taken_as_resolved": "0.65 eV"}}, "failed": {"barrier for electrons": "an error in a change of 1.63 eV, against a bar of 0.50 and 1.60 for predicting no change"}}, "known_limit": "Against 12 measured cases on GaN and SiC, ten of this method's conduction edges were within about 0.8 eV, as often high as low. MgO's was about 3 eV too low, and that of an oxide of Al and Ti 1.5 eV too high. So a change in the barrier for electrons between insulators was no better than predicting none. Where our DFT code holds a lanthanide's 4f shell in the core, it uses pslibrary's PAW files with an added f projector. That projector was set by agreement with VASP, so a repeat in VASP isn't wholly independent.", "caveats": ["The learned potential treated Sm as Y. DFT has Sm with its 4f shell in the core, so the edges leave out any 4f levels.", "By our own rule, a cell is partly crystallised if its cations' strongest Bragg peak is over half a perfect crystal's. Glassy ones have 0.15 to 0.4 of it, and some lie between.", "The hybrid's gaps of these glasses can miss those of real films by about 2 eV either way. Silica's is 9.9 eV against a measured 8.9 (Afanas'ev and Stesmans, 2000), and MgO's barriers on GaN are 2.3 eV for holes and 0.1 for electrons, against a measured 1.2 and 2.8 (Supardan and colleagues, 2019)."], "quench_ps": 13.8, "partly_crystallised": false, "strongest_bragg_peak_of_the_cations": 0.177, "barriers_ev": {"electrons": 0.019, "holes": 2.866}, "r2scan_gap_at_one_k_point_ev": 2.089, "largest_force_left_ev_angstrom": 0.051, "structure_from_learned_potential": {"lattice_angstrom": [[9.228, 5.328, 0.0], [-9.228, 5.328, 0.0], [0.0, 0.0, 45.212]], "sites_fractional": [["Si", 0.0038, 0.5051, 0.6071], ["Si", 0.1654, 0.8366, 0.6047], ["Si", 0.0008, 0.0039, 0.6046], ["Si", 0.169, 0.3379, 0.6074], ["Si", 0.3374, 0.6685, 0.6061], ["Si", 0.3336, 0.1698, 0.6055], ["Si", 0.5054, 0.5006, 0.6063], ["Si", 0.6679, 0.8349, 0.6066], ["Si", 0.4999, 0.0006, 0.6069], ["Si", 0.6733, 0.3351, 0.6063], ["Si", 0.8328, 0.668, 0.6063], ["Si", 0.8346, 0.1656, 0.6065], ["C", 0.1698, 0.6702, 0.5927], ["C", 0.3339, 0.0025, 0.5922], ["C", 0.1682, 0.1713, 0.592], ["C", 0.3364, 0.501, 0.5927], ["C", 0.5017, 0.8356, 0.5925], ["C", 0.5034, 0.3329, 0.5927], ["C", 0.6682, 0.6684, 0.5922], ["C", 0.834, 0.0007, 0.5917], ["C", 0.6676, 0.1662, 0.5928], ["C", 0.8367, 0.5035, 0.5922], ["C", 0.9986, 0.8347, 0.5919], ["C", 0.0018, 0.3364, 0.5934], ["Si", 0.1671, 0.667, 0.5506], ["Si", 0.3337, 0.0005, 0.5504], ["Si", 0.1669, 0.1679, 0.5503], ["Si", 0.3337, 0.5, 0.5508], ["Si", 0.5004, 0.8337, 0.5507], ["Si", 0.5006, 0.3331, 0.5506], ["Si", 0.6669, 0.667, 0.5506], ["Si", 0.8331, 1.0, 0.5503], ["Si", 0.6667, 0.1664, 0.5508], ["Si", 0.8339, 0.5006, 0.5506], ["Si", 0.9992, 0.8331, 0.5502], ["Si", 0.0003, 0.3339, 0.5511], ["C", 0.1667, 0.5, 0.5366], ["C", 0.3333, 0.8333, 0.5366], ["C", 0.1667, 1.0, 0.5366], ["C", 0.3333, 0.3333, 0.5366], ["C", 0.5, 0.6667, 0.5366], ["C", 0.5, 0.1667, 0.5366], ["C", 0.6667, 0.5, 0.5366], ["C", 0.8333, 0.8333, 0.5366], ["C", 0.6667, 1.0, 0.5366], ["C", 0.8333, 0.3333, 0.5366], ["C", 0.0, 0.6667, 0.5366], ["C", 0.0, 0.1667, 0.5366], ["Si", 0.1667, 0.5, 0.4948], ["Si", 0.3333, 0.8333, 0.4948], ["Si", 0.1667, 1.0, 0.4948], ["Si", 0.3333, 0.3333, 0.4948], ["Si", 0.5, 0.6667, 0.4948], ["Si", 0.5, 0.1667, 0.4948], ["Si", 0.6667, 0.5, 0.4948], ["Si", 0.8333, 0.8333, 0.4948], ["Si", 0.6667, 1.0, 0.4948], ["Si", 0.8333, 0.3333, 0.4948], ["Si", 0.0, 0.6667, 0.4948], ["Si", 0.0, 0.1667, 0.4948], ["C", 0.1667, 0.6667, 0.4808], ["C", 0.3333, 0.0, 0.4808], ["C", 0.1667, 0.1667, 0.4808], ["C", 0.3333, 0.5, 0.4808], ["C", 0.5, 0.8333, 0.4808], ["C", 0.5, 0.3333, 0.4808], ["C", 0.6667, 0.6667, 0.4808], ["C", 0.8333, 0.0, 0.4808], ["C", 0.6667, 0.1667, 0.4808], ["C", 0.8333, 0.5, 0.4808], ["C", 0.0, 0.8333, 0.4808], ["C", 0.0, 0.3333, 0.4808], ["Si", 0.1667, 0.6667, 0.439], ["Si", 0.3333, 0.0, 0.439], ["Si", 0.1667, 0.1667, 0.439], ["Si", 0.3333, 0.5, 0.439], ["Si", 0.5, 0.8333, 0.439], ["Si", 0.5, 0.3333, 0.439], ["Si", 0.6667, 0.6667, 0.439], ["Si", 0.8333, 0.0, 0.439], ["Si", 0.6667, 0.1667, 0.439], ["Si", 0.8333, 0.5, 0.439], ["Si", 0.0, 0.8333, 0.439], ["Si", 0.0, 0.3333, 0.439], ["C", 1.0, 0.5, 0.4253], ["C", 0.1667, 0.8333, 0.4253], ["C", 0.0, 0.0, 0.4253], ["C", 0.1667, 0.3333, 0.4253], ["C", 0.3333, 0.6667, 0.4253], ["C", 0.3333, 0.1667, 0.4253], ["C", 0.5, 0.5, 0.4253], ["C", 0.6667, 0.8333, 0.4253], ["C", 0.5, 1.0, 0.4253], ["C", 0.6667, 0.3333, 0.4253], ["C", 0.8333, 0.6667, 0.4253], ["C", 0.8333, 0.1667, 0.4253], ["Si", 1.0, 0.5, 0.3834], ["Si", 0.1667, 0.8333, 0.3834], ["Si", 0.0, 0.0, 0.3834], ["Si", 0.1667, 0.3333, 0.3834], ["Si", 0.3333, 0.6667, 0.3834], ["Si", 0.3333, 0.1667, 0.3834], ["Si", 0.5, 0.5, 0.3834], ["Si", 0.6667, 0.8333, 0.3834], ["Si", 0.5, 1.0, 0.3834], ["Si", 0.6667, 0.3333, 0.3834], ["Si", 0.8333, 0.6667, 0.3834], ["Si", 0.8333, 0.1667, 0.3834], ["C", 0.1667, 0.6667, 0.3694], ["C", 0.3333, 0.0, 0.3694], ["C", 0.1667, 0.1667, 0.3694], ["C", 0.3333, 0.5, 0.3694], ["C", 0.5, 0.8333, 0.3694], ["C", 0.5, 0.3333, 0.3694], ["C", 0.6667, 0.6667, 0.3694], ["C", 0.8333, 0.0, 0.3694], ["C", 0.6667, 0.1667, 0.3694], ["C", 0.8333, 0.5, 0.3694], ["C", 0.0, 0.8333, 0.3694], ["C", 0.0, 0.3333, 0.3694], ["H", 0.1667, 0.6667, 0.3458], ["H", 0.3333, 0.0, 0.3458], ["H", 0.1667, 0.1667, 0.3458], ["H", 0.3333, 0.5, 0.3458], ["H", 0.5, 0.8333, 0.3458], ["H", 0.5, 0.3333, 0.3458], ["H", 0.6667, 0.6667, 0.3458], ["H", 0.8333, 0.0, 0.3458], ["H", 0.6667, 0.1667, 0.3458], ["H", 0.8333, 0.5, 0.3458], ["H", 0.0, 0.8333, 0.3458], ["H", 0.0, 0.3333, 0.3458], ["Si", 0.0021, 0.5087, 0.9995], ["Si", 0.171, 0.8402, 0.9992], ["Si", 0.0014, 0.0062, 0.9996], ["Si", 0.1691, 0.3416, 0.0017], ["Si", 0.3363, 0.6777, 0.9988], ["Si", 0.3319, 0.1707, 0.9993], ["Si", 0.5001, 0.5063, 0.9988], ["Si", 0.6659, 0.8374, 0.999], ["Si", 0.5021, 0.0116, 0.9996], ["Si", 0.6673, 0.3399, 0.0001], ["Si", 0.8313, 0.6727, 0.9988], ["Si", 0.8366, 0.1777, 0.9985], ["C", 0.1686, 0.6725, 0.0134], ["C", 0.3343, 0.0063, 0.014], ["C", 0.1666, 0.1716, 0.0141], ["C", 0.3368, 0.5093, 0.0136], ["C", 0.5024, 0.8419, 0.0133], ["C", 0.5, 0.3393, 0.013], ["C", 0.666, 0.6714, 0.0134], ["C", 0.8333, 0.0067, 0.0121], ["C", 0.6706, 0.1752, 0.0137], ["C", 0.8337, 0.5073, 0.0134], ["C", 0.0001, 0.8376, 0.0129], ["C", 0.0009, 0.3403, 0.0141], ["Si", 0.1671, 0.6676, 0.0553], ["Si", 0.3334, 0.0009, 0.0555], ["Si", 0.1666, 0.1669, 0.0557], ["Si", 0.3344, 0.5021, 0.0555], ["Si", 0.5003, 0.8347, 0.0552], ["Si", 0.5, 0.3344, 0.0553], ["Si", 0.6664, 0.6672, 0.0554], ["Si", 0.8331, 0.0014, 0.055], ["Si", 0.6676, 0.1681, 0.0555], ["Si", 0.8334, 0.5015, 0.0554], ["Si", 1.0, 0.8338, 0.0551], ["Si", 0.9996, 0.3343, 0.0557], ["C", 0.1667, 0.5, 0.0695], ["C", 0.3333, 0.8333, 0.0695], ["C", 0.1667, 1.0, 0.0695], ["C", 0.3333, 0.3333, 0.0695], ["C", 0.5, 0.6667, 0.0695], ["C", 0.5, 0.1667, 0.0695], ["C", 0.6667, 0.5, 0.0695], ["C", 0.8333, 0.8333, 0.0695], ["C", 0.6667, 1.0, 0.0695], ["C", 0.8333, 0.3333, 0.0695], ["C", 0.0, 0.6667, 0.0695], ["C", 0.0, 0.1667, 0.0695], ["Si", 0.1667, 0.5, 0.1114], ["Si", 0.3333, 0.8333, 0.1114], ["Si", 0.1667, 1.0, 0.1114], ["Si", 0.3333, 0.3333, 0.1114], ["Si", 0.5, 0.6667, 0.1114], ["Si", 0.5, 0.1667, 0.1114], ["Si", 0.6667, 0.5, 0.1114], ["Si", 0.8333, 0.8333, 0.1114], ["Si", 0.6667, 1.0, 0.1114], ["Si", 0.8333, 0.3333, 0.1114], ["Si", 0.0, 0.6667, 0.1114], ["Si", 0.0, 0.1667, 0.1114], ["C", 0.1667, 0.6667, 0.1253], ["C", 0.3333, 0.0, 0.1253], ["C", 0.1667, 0.1667, 0.1253], ["C", 0.3333, 0.5, 0.1253], ["C", 0.5, 0.8333, 0.1253], ["C", 0.5, 0.3333, 0.1253], ["C", 0.6667, 0.6667, 0.1253], ["C", 0.8333, 0.0, 0.1253], ["C", 0.6667, 0.1667, 0.1253], ["C", 0.8333, 0.5, 0.1253], ["C", 0.0, 0.8333, 0.1253], ["C", 0.0, 0.3333, 0.1253], ["Si", 0.1667, 0.6667, 0.1671], ["Si", 0.3333, 0.0, 0.1671], ["Si", 0.1667, 0.1667, 0.1671], ["Si", 0.3333, 0.5, 0.1671], ["Si", 0.5, 0.8333, 0.1671], ["Si", 0.5, 0.3333, 0.1671], ["Si", 0.6667, 0.6667, 0.1671], ["Si", 0.8333, 0.0, 0.1671], ["Si", 0.6667, 0.1667, 0.1671], ["Si", 0.8333, 0.5, 0.1671], ["Si", 0.0, 0.8333, 0.1671], ["Si", 0.0, 0.3333, 0.1671], ["C", 1.0, 0.5, 0.1809], ["C", 0.1667, 0.8333, 0.1809], ["C", 0.0, 0.0, 0.1809], ["C", 0.1667, 0.3333, 0.1809], ["C", 0.3333, 0.6667, 0.1809], ["C", 0.3333, 0.1667, 0.1809], ["C", 0.5, 0.5, 0.1809], ["C", 0.6667, 0.8333, 0.1809], ["C", 0.5, 1.0, 0.1809], ["C", 0.6667, 0.3333, 0.1809], ["C", 0.8333, 0.6667, 0.1809], ["C", 0.8333, 0.1667, 0.1809], ["Si", 1.0, 0.5, 0.2228], ["Si", 0.1667, 0.8333, 0.2228], ["Si", 0.0, 0.0, 0.2228], ["Si", 0.1667, 0.3333, 0.2228], ["Si", 0.3333, 0.6667, 0.2228], ["Si", 0.3333, 0.1667, 0.2228], ["Si", 0.5, 0.5, 0.2228], ["Si", 0.6667, 0.8333, 0.2228], ["Si", 0.5, 1.0, 0.2228], ["Si", 0.6667, 0.3333, 0.2228], ["Si", 0.8333, 0.6667, 0.2228], ["Si", 0.8333, 0.1667, 0.2228], ["C", 0.1667, 0.6667, 0.2367], ["C", 0.3333, 0.0, 0.2367], ["C", 0.1667, 0.1667, 0.2367], ["C", 0.3333, 0.5, 0.2367], ["C", 0.5, 0.8333, 0.2367], ["C", 0.5, 0.3333, 0.2367], ["C", 0.6667, 0.6667, 0.2367], ["C", 0.8333, 0.0, 0.2367], ["C", 0.6667, 0.1667, 0.2367], ["C", 0.8333, 0.5, 0.2367], ["C", 0.0, 0.8333, 0.2367], ["C", 0.0, 0.3333, 0.2367], ["H", 0.1667, 0.6667, 0.2604], ["H", 0.3333, 0.0, 0.2604], ["H", 0.1667, 0.1667, 0.2604], ["H", 0.3333, 0.5, 0.2604], ["H", 0.5, 0.8333, 0.2604], ["H", 0.5, 0.3333, 0.2604], ["H", 0.6667, 0.6667, 0.2604], ["H", 0.8333, 0.0, 0.2604], ["H", 0.6667, 0.1667, 0.2604], ["H", 0.8333, 0.5, 0.2604], ["H", 0.0, 0.8333, 0.2604], ["H", 0.0, 0.3333, 0.2604], ["Al", 0.7795, 0.2834, 0.8127], ["O", 0.8315, 0.6593, 0.6434], ["O", 0.9873, 0.5407, 0.7515], ["O", 0.1606, 0.8511, 0.6414], ["O", 0.4554, 0.0036, 0.8307], ["Al", 0.4706, 0.7518, 0.7187], ["Sm", 0.5449, 0.907, 0.7981], ["O", 0.8181, 0.6807, 0.9618], ["O", 0.8695, 0.1145, 0.8986], ["O", 0.9811, 0.694, 0.8977], ["O", 0.5425, 0.9882, 0.8925], ["O", 0.3299, 0.8702, 0.7769], ["Sm", 0.5214, 0.8849, 0.9339], ["O", 0.4489, 0.1988, 0.8751], ["O", 0.1634, 0.7893, 0.7153], ["Sm", 0.0484, 0.1895, 0.9333], ["Sm", 0.0562, 0.4898, 0.7096], ["O", 0.7632, 0.5791, 0.8596], ["O", 0.0641, 0.2208, 0.7827], ["O", 0.6572, 0.1607, 0.738], ["O", 0.9689, 0.4122, 0.8132], ["O", 0.8769, 0.5458, 0.6962], ["Sm", 0.298, 0.5115, 0.9317], ["Sm", 0.6731, 0.7049, 0.7556], ["O", 0.5181, 0.515, 0.785], ["Sm", 0.3045, 0.814, 0.6717], ["O", 0.1717, 0.0154, 0.7497], ["O", 0.3983, 0.2472, 0.8079], ["O", 0.0925, 0.3972, 0.9083], ["O", 0.3368, 0.6652, 0.6423], ["O", 0.3197, 0.3038, 0.6971], ["Al", 0.6595, 0.6735, 0.9398], ["Sm", 0.9229, 0.0336, 0.8138], ["Sm", 0.6717, 0.1196, 0.6779], ["O", 0.0291, 0.9554, 0.6917], ["Al", 0.4291, 0.5526, 0.8147], ["O", 0.301, 0.0308, 0.6878], ["Sm", 0.9856, 0.7937, 0.8552], ["O", 0.2923, 0.3078, 0.9111], ["O", 0.8348, 0.1524, 0.6422], ["Al", 0.8757, 0.9617, 0.8896], ["O", 0.8878, 0.7554, 0.7348], ["Al", 0.8661, 0.5821, 0.7334], ["O", 0.5357, 0.7347, 0.8252], ["O", 0.299, 0.6229, 0.703], ["Al", 0.5329, 0.0897, 0.865], ["O", 0.6587, 0.8215, 0.9624], ["O", 0.8006, 0.0099, 0.7014], ["Al", 0.0665, 0.8812, 0.7231], ["Al", 0.8408, 0.5056, 0.6586], ["Al", 0.0953, 0.35, 0.8107], ["O", 0.5089, 0.0266, 0.9641], ["Al", 0.8037, 0.5461, 0.8979], ["O", 0.4503, 0.2352, 0.7499], ["Sm", 0.784, 0.8112, 0.6781], ["O", 0.709, 0.2455, 0.8503], ["O", 0.8008, 0.9223, 0.7739], ["O", 0.5057, 0.5137, 0.9614], ["O", 0.3159, 0.1629, 0.6425], ["O", 0.1735, 0.3501, 0.9659], ["Al", 0.6163, 0.2972, 0.7295], ["O", 0.0611, 0.0144, 0.896], ["Sm", 0.2752, 0.0042, 0.8074], ["Sm", 0.0017, 0.1795, 0.6766], ["Sm", 0.2304, 0.2426, 0.7456], ["O", 0.6729, 0.8343, 0.6424], ["Sm", 0.5807, 0.3705, 0.8431], ["O", 0.0018, 0.5209, 0.6435], ["Sm", 0.1358, 0.6397, 0.789], ["O", 0.8846, 0.2953, 0.692], ["O", 0.8485, 0.2026, 0.9611], ["O", 0.2544, 0.5144, 0.8028], ["Sm", 0.3698, 0.5048, 0.6716], ["O", 0.0628, 0.253, 0.8439], ["O", 0.9883, 0.5032, 0.9634], ["O", 0.1106, 0.0188, 0.8336], ["O", 0.1721, 0.3432, 0.6442], ["O", 0.4366, 0.4674, 0.8483], ["O", 0.5841, 0.6828, 0.7066], ["O", 0.1723, 0.841, 0.9635], ["Sm", 0.0179, 0.841, 0.9358], ["O", 0.0119, 0.0097, 0.6411], ["Sm", 0.2352, 0.2118, 0.8675], ["O", 0.5698, 0.2619, 0.6926], ["Al", 0.1531, 0.9925, 0.6612], ["O", 0.492, 0.9963, 0.6432], ["O", 0.6976, 0.3452, 0.6423], ["Sm", 0.6085, 0.6809, 0.8718], ["O", 0.5082, 0.7728, 0.7563], ["O", 0.6423, 0.5282, 0.9124], ["O", 0.0966, 0.7636, 0.8189], ["O", 0.5133, 0.4939, 0.642], ["O", 0.344, 0.6892, 0.9625], ["Al", 0.8374, 0.3582, 0.9472], ["Sm", 0.4816, 0.3016, 0.9311], ["O", 0.4981, 0.6804, 0.9115], ["Sm", 0.3746, 0.9914, 0.7348], ["O", 0.6833, 0.3649, 0.7998], ["Al", 0.5351, 0.3563, 0.7807], ["O", 0.8234, 0.8846, 0.8537], ["O", 0.8079, 0.3878, 0.9092], ["O", 0.3316, 0.1766, 0.9636], ["O", 0.7599, 0.1214, 0.7987], ["O", 0.6867, 0.4721, 0.7452], ["O", 0.0736, 0.2827, 0.7237], ["Al", 0.4019, 0.2179, 0.6784], ["O", 0.0021, 0.009, 0.9631], ["Sm", 0.9269, 0.3129, 0.8774], ["Sm", 0.8455, 0.1269, 0.7453], ["O", 0.4847, 0.9109, 0.7035], ["O", 0.7829, 0.8071, 0.9111], ["O", 0.6753, 0.3418, 0.9631]]}, "structure_after_r2scan": {"lattice_angstrom": [[9.228, 5.328, 0.0], [-9.228, 5.328, 0.0], [0.0, 0.0, 45.212]], "sites_fractional": [["Si", 0.0017, 0.4995, 0.6073], ["Si", 0.1625, 0.8319, 0.6037], ["Si", 0.9996, 0.999, 0.604], ["Si", 0.1659, 0.3313, 0.6068], ["Si", 0.3361, 0.6616, 0.6055], ["Si", 0.3317, 0.1654, 0.6057], ["Si", 0.5069, 0.5005, 0.6061], ["Si", 0.6668, 0.834, 0.6068], ["Si", 0.494, 0.9935, 0.6063], ["Si", 0.6666, 0.3288, 0.6064], ["Si", 0.8323, 0.6652, 0.605], ["Si", 0.8338, 0.1635, 0.6064], ["C", 0.1677, 0.6652, 0.5929], ["C", 0.3311, 0.999, 0.5918], ["C", 0.1669, 0.1666, 0.5919], ["C", 0.335, 0.4953, 0.5924], ["C", 0.4995, 0.8309, 0.5922], ["C", 0.5007, 0.3303, 0.5928], ["C", 0.6682, 0.6682, 0.5919], ["C", 0.8333, 0.9989, 0.5918], ["C", 0.6646, 0.1618, 0.5931], ["C", 0.8338, 0.4977, 0.5924], ["C", 0.997, 0.8311, 0.5909], ["C", 0.0003, 0.3332, 0.5931], ["Si", 0.1667, 0.666, 0.5506], ["Si", 0.3332, 0.0002, 0.5502], ["Si", 0.167, 0.1672, 0.5503], ["Si", 0.3337, 0.4988, 0.5506], ["Si", 0.5001, 0.8329, 0.5506], ["Si", 0.4999, 0.3325, 0.5507], ["Si", 0.6669, 0.6673, 0.5504], ["Si", 0.833, 0.9996, 0.5503], ["Si", 0.6662, 0.1656, 0.5509], ["Si", 0.8334, 0.4993, 0.5506], ["Si", 0.9989, 0.8327, 0.5497], ["Si", 0.0001, 0.3335, 0.5509], ["C", 0.1667, 0.5, 0.5366], ["C", 0.3333, 0.8333, 0.5366], ["C", 0.1667, 1.0, 0.5366], ["C", 0.3333, 0.3333, 0.5366], ["C", 0.5, 0.6667, 0.5366], ["C", 0.5, 0.1667, 0.5366], ["C", 0.6667, 0.5, 0.5366], ["C", 0.8333, 0.8333, 0.5366], ["C", 0.6667, 1.0, 0.5366], ["C", 0.8333, 0.3333, 0.5366], ["C", 0.0, 0.6667, 0.5366], ["C", 0.0, 0.1667, 0.5366], ["Si", 0.1667, 0.5, 0.4948], ["Si", 0.3333, 0.8333, 0.4948], ["Si", 0.1667, 1.0, 0.4948], ["Si", 0.3333, 0.3333, 0.4948], ["Si", 0.5, 0.6667, 0.4948], ["Si", 0.5, 0.1667, 0.4948], ["Si", 0.6667, 0.5, 0.4948], ["Si", 0.8333, 0.8333, 0.4948], ["Si", 0.6667, 1.0, 0.4948], ["Si", 0.8333, 0.3333, 0.4948], ["Si", 0.0, 0.6667, 0.4948], ["Si", 0.0, 0.1667, 0.4948], ["C", 0.1667, 0.6667, 0.4808], ["C", 0.3333, 0.0, 0.4808], ["C", 0.1667, 0.1667, 0.4808], ["C", 0.3333, 0.5, 0.4808], ["C", 0.5, 0.8333, 0.4808], ["C", 0.5, 0.3333, 0.4808], ["C", 0.6667, 0.6667, 0.4808], ["C", 0.8333, 0.0, 0.4808], ["C", 0.6667, 0.1667, 0.4808], ["C", 0.8333, 0.5, 0.4808], ["C", 0.0, 0.8333, 0.4808], ["C", 0.0, 0.3333, 0.4808], ["Si", 0.1667, 0.6667, 0.439], ["Si", 0.3333, 0.0, 0.439], ["Si", 0.1667, 0.1667, 0.439], ["Si", 0.3333, 0.5, 0.439], ["Si", 0.5, 0.8333, 0.439], ["Si", 0.5, 0.3333, 0.439], ["Si", 0.6667, 0.6667, 0.439], ["Si", 0.8333, 0.0, 0.439], ["Si", 0.6667, 0.1667, 0.439], ["Si", 0.8333, 0.5, 0.439], ["Si", 0.0, 0.8333, 0.439], ["Si", 0.0, 0.3333, 0.439], ["C", 1.0, 0.5, 0.4253], ["C", 0.1667, 0.8333, 0.4253], ["C", 0.0, 0.0, 0.4253], ["C", 0.1667, 0.3333, 0.4253], ["C", 0.3333, 0.6667, 0.4253], ["C", 0.3333, 0.1667, 0.4253], ["C", 0.5, 0.5, 0.4253], ["C", 0.6667, 0.8333, 0.4253], ["C", 0.5, 1.0, 0.4253], ["C", 0.6667, 0.3333, 0.4253], ["C", 0.8333, 0.6667, 0.4253], ["C", 0.8333, 0.1667, 0.4253], ["Si", 1.0, 0.5, 0.3834], ["Si", 0.1667, 0.8333, 0.3834], ["Si", 0.0, 0.0, 0.3834], ["Si", 0.1667, 0.3333, 0.3834], ["Si", 0.3333, 0.6667, 0.3834], ["Si", 0.3333, 0.1667, 0.3834], ["Si", 0.5, 0.5, 0.3834], ["Si", 0.6667, 0.8333, 0.3834], ["Si", 0.5, 1.0, 0.3834], ["Si", 0.6667, 0.3333, 0.3834], ["Si", 0.8333, 0.6667, 0.3834], ["Si", 0.8333, 0.1667, 0.3834], ["C", 0.1667, 0.6667, 0.3694], ["C", 0.3333, 0.0, 0.3694], ["C", 0.1667, 0.1667, 0.3694], ["C", 0.3333, 0.5, 0.3694], ["C", 0.5, 0.8333, 0.3694], ["C", 0.5, 0.3333, 0.3694], ["C", 0.6667, 0.6667, 0.3694], ["C", 0.8333, 0.0, 0.3694], ["C", 0.6667, 0.1667, 0.3694], ["C", 0.8333, 0.5, 0.3694], ["C", 0.0, 0.8333, 0.3694], ["C", 0.0, 0.3333, 0.3694], ["H", 0.1667, 0.6667, 0.3458], ["H", 0.3333, 0.0, 0.3458], ["H", 0.1667, 0.1667, 0.3458], ["H", 0.3333, 0.5, 0.3458], ["H", 0.5, 0.8333, 0.3458], ["H", 0.5, 0.3333, 0.3458], ["H", 0.6667, 0.6667, 0.3458], ["H", 0.8333, 0.0, 0.3458], ["H", 0.6667, 0.1667, 0.3458], ["H", 0.8333, 0.5, 0.3458], ["H", 0.0, 0.8333, 0.3458], ["H", 0.0, 0.3333, 0.3458], ["Si", 0.0007, 0.5029, 0.0001], ["Si", 0.172, 0.835, 0.0004], ["Si", 0.9986, 0.9989, 0.0008], ["Si", 0.1669, 0.3364, 0.0026], ["Si", 0.3365, 0.6741, 0.9992], ["Si", 0.3268, 0.1648, 0.0002], ["Si", 0.4986, 0.5003, 0.9996], ["Si", 0.6667, 0.8313, 0.9999], ["Si", 0.5, 0.0088, 0.9993], ["Si", 0.6671, 0.335, 0.001], ["Si", 0.8284, 0.6649, 0.9999], ["Si", 0.8346, 0.1708, 0.9994], ["C", 0.1679, 0.667, 0.0139], ["C", 0.3335, 0.0028, 0.0145], ["C", 0.1635, 0.1667, 0.0149], ["C", 0.3356, 0.5049, 0.0138], ["C", 0.5028, 0.8397, 0.013], ["C", 0.4982, 0.3332, 0.0131], ["C", 0.6647, 0.6657, 0.0143], ["C", 0.832, 0.0014, 0.0129], ["C", 0.6686, 0.1697, 0.0141], ["C", 0.8332, 0.5023, 0.0141], ["C", 0.9993, 0.8315, 0.0133], ["C", 0.9991, 0.3354, 0.0145], ["Si", 0.1669, 0.6662, 0.0555], ["Si", 0.3335, 0.0005, 0.0557], ["Si", 0.1659, 0.1661, 0.056], ["Si", 0.3342, 0.5015, 0.0556], ["Si", 0.5005, 0.8347, 0.0551], ["Si", 0.4996, 0.3332, 0.0554], ["Si", 0.6661, 0.6661, 0.0558], ["Si", 0.8328, 0.0006, 0.0553], ["Si", 0.667, 0.1668, 0.0556], ["Si", 0.8334, 0.5006, 0.0557], ["Si", 0.9997, 0.8325, 0.0554], ["Si", 0.9993, 0.3335, 0.0559], ["C", 0.1667, 0.5, 0.0695], ["C", 0.3333, 0.8333, 0.0695], ["C", 0.1667, 1.0, 0.0695], ["C", 0.3333, 0.3333, 0.0695], ["C", 0.5, 0.6667, 0.0695], ["C", 0.5, 0.1667, 0.0695], ["C", 0.6667, 0.5, 0.0695], ["C", 0.8333, 0.8333, 0.0695], ["C", 0.6667, 1.0, 0.0695], ["C", 0.8333, 0.3333, 0.0695], ["C", 0.0, 0.6667, 0.0695], ["C", 0.0, 0.1667, 0.0695], ["Si", 0.1667, 0.5, 0.1114], ["Si", 0.3333, 0.8333, 0.1114], ["Si", 0.1667, 1.0, 0.1114], ["Si", 0.3333, 0.3333, 0.1114], ["Si", 0.5, 0.6667, 0.1114], ["Si", 0.5, 0.1667, 0.1114], ["Si", 0.6667, 0.5, 0.1114], ["Si", 0.8333, 0.8333, 0.1114], ["Si", 0.6667, 1.0, 0.1114], ["Si", 0.8333, 0.3333, 0.1114], ["Si", 0.0, 0.6667, 0.1114], ["Si", 0.0, 0.1667, 0.1114], ["C", 0.1667, 0.6667, 0.1253], ["C", 0.3333, 0.0, 0.1253], ["C", 0.1667, 0.1667, 0.1253], ["C", 0.3333, 0.5, 0.1253], ["C", 0.5, 0.8333, 0.1253], ["C", 0.5, 0.3333, 0.1253], ["C", 0.6667, 0.6667, 0.1253], ["C", 0.8333, 0.0, 0.1253], ["C", 0.6667, 0.1667, 0.1253], ["C", 0.8333, 0.5, 0.1253], ["C", 0.0, 0.8333, 0.1253], ["C", 0.0, 0.3333, 0.1253], ["Si", 0.1667, 0.6667, 0.1671], ["Si", 0.3333, 0.0, 0.1671], ["Si", 0.1667, 0.1667, 0.1671], ["Si", 0.3333, 0.5, 0.1671], ["Si", 0.5, 0.8333, 0.1671], ["Si", 0.5, 0.3333, 0.1671], ["Si", 0.6667, 0.6667, 0.1671], ["Si", 0.8333, 0.0, 0.1671], ["Si", 0.6667, 0.1667, 0.1671], ["Si", 0.8333, 0.5, 0.1671], ["Si", 0.0, 0.8333, 0.1671], ["Si", 0.0, 0.3333, 0.1671], ["C", 1.0, 0.5, 0.1809], ["C", 0.1667, 0.8333, 0.1809], ["C", 0.0, 0.0, 0.1809], ["C", 0.1667, 0.3333, 0.1809], ["C", 0.3333, 0.6667, 0.1809], ["C", 0.3333, 0.1667, 0.1809], ["C", 0.5, 0.5, 0.1809], ["C", 0.6667, 0.8333, 0.1809], ["C", 0.5, 1.0, 0.1809], ["C", 0.6667, 0.3333, 0.1809], ["C", 0.8333, 0.6667, 0.1809], ["C", 0.8333, 0.1667, 0.1809], ["Si", 1.0, 0.5, 0.2228], ["Si", 0.1667, 0.8333, 0.2228], ["Si", 0.0, 0.0, 0.2228], ["Si", 0.1667, 0.3333, 0.2228], ["Si", 0.3333, 0.6667, 0.2228], ["Si", 0.3333, 0.1667, 0.2228], ["Si", 0.5, 0.5, 0.2228], ["Si", 0.6667, 0.8333, 0.2228], ["Si", 0.5, 1.0, 0.2228], ["Si", 0.6667, 0.3333, 0.2228], ["Si", 0.8333, 0.6667, 0.2228], ["Si", 0.8333, 0.1667, 0.2228], ["C", 0.1667, 0.6667, 0.2367], ["C", 0.3333, 0.0, 0.2367], ["C", 0.1667, 0.1667, 0.2367], ["C", 0.3333, 0.5, 0.2367], ["C", 0.5, 0.8333, 0.2367], ["C", 0.5, 0.3333, 0.2367], ["C", 0.6667, 0.6667, 0.2367], ["C", 0.8333, 0.0, 0.2367], ["C", 0.6667, 0.1667, 0.2367], ["C", 0.8333, 0.5, 0.2367], ["C", 0.0, 0.8333, 0.2367], ["C", 0.0, 0.3333, 0.2367], ["H", 0.1667, 0.6667, 0.2604], ["H", 0.3333, 0.0, 0.2604], ["H", 0.1667, 0.1667, 0.2604], ["H", 0.3333, 0.5, 0.2604], ["H", 0.5, 0.8333, 0.2604], ["H", 0.5, 0.3333, 0.2604], ["H", 0.6667, 0.6667, 0.2604], ["H", 0.8333, 0.0, 0.2604], ["H", 0.6667, 0.1667, 0.2604], ["H", 0.8333, 0.5, 0.2604], ["H", 0.0, 0.8333, 0.2604], ["H", 0.0, 0.3333, 0.2604], ["Al", 0.7647, 0.2572, 0.8143], ["O", 0.8334, 0.6552, 0.6417], ["O", 0.9599, 0.4988, 0.749], ["O", 0.1482, 0.8368, 0.64], ["O", 0.4401, 0.9711, 0.8291], ["Al", 0.4513, 0.7156, 0.7185], ["Sm", 0.5415, 0.8869, 0.794], ["O", 0.8112, 0.6623, 0.9629], ["O", 0.8623, 0.0891, 0.9004], ["O", 0.984, 0.6634, 0.9002], ["O", 0.5384, 0.9213, 0.8855], ["O", 0.3147, 0.8364, 0.7746], ["Sm", 0.5455, 0.8894, 0.9343], ["O", 0.4447, 0.1488, 0.8806], ["O", 0.1407, 0.7586, 0.7156], ["Sm", 0.0614, 0.1733, 0.9334], ["Sm", 0.0378, 0.4685, 0.7053], ["O", 0.7663, 0.5628, 0.8621], ["O", 0.0535, 0.2053, 0.7817], ["O", 0.6282, 0.1123, 0.7472], ["O", 0.9526, 0.3869, 0.8159], ["O", 0.8507, 0.5263, 0.694], ["Sm", 0.2965, 0.5049, 0.9325], ["Sm", 0.6462, 0.6607, 0.7575], ["O", 0.4647, 0.4531, 0.7832], ["Sm", 0.2845, 0.7836, 0.6702], ["O", 0.1544, 0.994, 0.7497], ["O", 0.3828, 0.2189, 0.818], ["O", 0.0871, 0.3817, 0.9084], ["O", 0.3346, 0.6468, 0.6414], ["O", 0.3299, 0.2791, 0.6986], ["Al", 0.6536, 0.6545, 0.9404], ["Sm", 0.9079, 0.0007, 0.8128], ["Sm", 0.6567, 0.0753, 0.677], ["O", 0.0173, 0.9304, 0.6913], ["Al", 0.4129, 0.5222, 0.8148], ["O", 0.285, 0.0019, 0.6865], ["Sm", 0.9875, 0.7707, 0.8571], ["O", 0.2932, 0.29, 0.9101], ["O", 0.8379, 0.1571, 0.6423], ["Al", 0.8752, 0.9406, 0.8905], ["O", 0.8727, 0.7266, 0.7359], ["Al", 0.8448, 0.5516, 0.7319], ["O", 0.5428, 0.7051, 0.8193], ["O", 0.2838, 0.5952, 0.7021], ["Al", 0.5209, 0.0431, 0.8637], ["O", 0.6666, 0.8124, 0.9635], ["O", 0.7892, 0.9777, 0.7015], ["Al", 0.0486, 0.8561, 0.7236], ["Al", 0.8287, 0.497, 0.6564], ["Al", 0.0773, 0.3243, 0.8113], ["O", 0.5051, 0.0291, 0.9633], ["Al", 0.8017, 0.529, 0.9005], ["O", 0.4367, 0.1936, 0.7581], ["Sm", 0.765, 0.7741, 0.6779], ["O", 0.6929, 0.205, 0.8512], ["O", 0.7707, 0.893, 0.7722], ["O", 0.5035, 0.5043, 0.9626], ["O", 0.3159, 0.1552, 0.6429], ["O", 0.1699, 0.3421, 0.9669], ["Al", 0.603, 0.257, 0.736], ["O", 0.0599, 0.9889, 0.8955], ["Sm", 0.2606, 0.977, 0.8041], ["Sm", 0.9937, 0.1519, 0.6767], ["Sm", 0.2357, 0.2391, 0.7471], ["O", 0.6713, 0.8417, 0.6428], ["Sm", 0.5785, 0.3457, 0.8516], ["O", 0.9937, 0.5071, 0.6444], ["Sm", 0.1242, 0.6108, 0.7859], ["O", 0.8511, 0.2512, 0.7004], ["O", 0.8414, 0.189, 0.9621], ["O", 0.2379, 0.4892, 0.8062], ["Sm", 0.3597, 0.4738, 0.6719], ["O", 0.0511, 0.2229, 0.8434], ["O", 0.9862, 0.494, 0.9639], ["O", 0.1005, 0.9917, 0.8328], ["O", 0.1626, 0.327, 0.6435], ["O", 0.4299, 0.4522, 0.8495], ["O", 0.5648, 0.6467, 0.7072], ["O", 0.1839, 0.8344, 0.965], ["Sm", 0.018, 0.8201, 0.9376], ["O", 0.0108, 0.999, 0.6404], ["Sm", 0.2326, 0.19, 0.8647], ["O", 0.5478, 0.2034, 0.6994], ["Al", 0.1427, 0.9735, 0.6607], ["O", 0.4744, 0.9803, 0.6422], ["O", 0.6802, 0.3356, 0.643], ["Sm", 0.6003, 0.6743, 0.8716], ["O", 0.4693, 0.7159, 0.7562], ["O", 0.6346, 0.5024, 0.9131], ["O", 0.0821, 0.7368, 0.8165], ["O", 0.5277, 0.506, 0.6418], ["O", 0.3504, 0.6902, 0.963], ["Al", 0.8363, 0.3454, 0.9483], ["Sm", 0.4786, 0.2653, 0.9318], ["O", 0.5111, 0.6689, 0.9153], ["Sm", 0.3626, 0.9657, 0.7332], ["O", 0.6666, 0.3425, 0.804], ["Al", 0.5041, 0.3121, 0.7886], ["O", 0.8203, 0.8655, 0.8548], ["O", 0.7943, 0.3626, 0.9103], ["O", 0.3117, 0.1633, 0.9645], ["O", 0.7607, 0.1037, 0.8005], ["O", 0.6711, 0.4391, 0.7452], ["O", 0.0845, 0.2775, 0.7207], ["Al", 0.4014, 0.1874, 0.6791], ["O", 0.9938, 0.9911, 0.9646], ["Sm", 0.9197, 0.2912, 0.8769], ["Sm", 0.8427, 0.1165, 0.7451], ["O", 0.4729, 0.8763, 0.7031], ["O", 0.7854, 0.7841, 0.9115], ["O", 0.6782, 0.3358, 0.9644]]}, "definitions": "The barrier for holes is the channel's valence edge less the insulator's, and that for electrons is the insulator's conduction edge less the channel's. By our own rule, the glass's valence edge passes over one filled level for every 20 anions, which in oxides usually puts it 0.2 to 0.7 eV under the highest, and with nitrogen can put it further. Its conduction edge passes over up to as many empty levels that are spread over fewer than ten atoms.", "run_times": ["r²SCAN and HSE06 on the channel's crystal in our DFT code (8 atoms): 8 s on 16 vCPUs (Intel Xeon).", "melt, quench and vibrations of the glass with PET-MAD, 6 runs (105 atoms): 971 to 1,984 s each on 4 vCPUs (AMD EPYC, Intel Xeon).", "r²SCAN relaxation of the glass in our DFT code, 6 runs (105 atoms): 151 to 386 s each on 16 vCPUs (Intel Xeon).", "levels of the glass in our DFT code, once with HSE06 and twice with dielectric-dependent PBE0, 6 runs (105 atoms): 282 to 460 s each on 16 vCPUs (Intel Xeon).", "melt and quench of the insulator on the channel with PET-MAD, 10 runs (280 atoms): 544 to 1,414 s each on 16 vCPUs (AMD EPYC, Intel Xeon).", "r²SCAN relaxation of the stack in our DFT code, 10 runs (376 atoms): 192 to 633 s each on 16 vCPUs (Intel Xeon)."]}